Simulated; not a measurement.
{"formula": "Hf2CrIr", "space_group": "Fm-3m", "property": "Bader charges", "method": {"name": "r²SCAN, with Bader's analysis of the density", "program": "our DFT code", "known_error": "In our tests on over 100 crystals, our DFT code's and VASP's mean charges of an element differed by 0.01 e in the median, and by about 0.3 e at most, in perchlorates, where our DFT code's match a calculation with all the electrons."}, "notes": ["A Bader charge is not an oxidation state: in a salt it's usually smaller, and in an alloy it also counts how the atoms share the space.", "Our own script averages the atoms' charges, and gives any maximum of the density on a bond between two like atoms of a non-metal or metalloid to those atoms.", "Electrons between the atoms, as in an electride, count as an atom's unless the density has a maximum there.", "The values leave out spin–orbit coupling.", "The remaining notes are on the crystal's structure and ground state.", "r²SCAN puts the magnetic metals Cr, Fe and Co too low in energy beside many of their compounds, so one that has been made can seem unstable, most of all where that element is among its competing phases.", "r²SCAN can give a metal moments that are too large, or that the real one lacks, and can choose the wrong order."], "values": {"mean_charges_e": {"Hf": 1.44, "Cr": -0.26, "Ir": -2.62}, "mean_basin_volumes_Å3": {"Hf": 13.4, "Cr": 15.0, "Ir": 25.7}}, "structure": {"cell": {"a": 6.461}, "sites": [["Hf", "8c", 0.25, 0.25, 0.25], ["Cr", "4a", 0, 0, 0], ["Ir", "4b", 0.5, 0.5, 0.5]], "relaxed_in": "r²SCAN", "starting_structure": "a calculated one from the Alexandria database"}, "ground_state": {"method": "r²SCAN", "program": "our DFT code", "energy_above_hull_meV_per_atom": 132, "magnetic_order": "ferromagnetic"}, "run_times": {"this_property": ["Our DFT code, r²SCAN single point with Bader charges (4 atoms, 15×15×15 k-mesh, spin-polarised): 67 s on 4 vCPUs (Intel Xeon)."]}}